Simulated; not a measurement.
{"formula": "Ga3AlP4", "space_group": "P-43m", "property": "point defect", "of": {"defect": "interstitial Ga"}, "method": {"name": "r²SCAN supercell at one k-point, searched from several starting structures in PBEsol, corrected for its size, and set against HSE06's band edges, with the energies of the states that are stable or nearly so from a larger supercell of 96 atoms", "program": "VASP 6.6.1, with our DFT code for the band edges and the permittivity, and pydefect 0.10.1 for the correction", "known_error": "This sort of defect wasn't checked systematically, but donors' levels deeper than 0.1 eV were 0.4 eV from measured ones on average, and anion vacancies' 0.6 eV; formation energies were 0.5 eV off for Schottky and Frenkel pairs, nearly all in halides, and a like calculation of neutral oxygen vacancies was 0.8 eV off; those tests had no larger supercell."}, "notes": ["The remaining notes are on the crystal's structure and ground state.", "The gap in r²SCAN is typically 20 to 30% too narrow, by our tests."], "caution": "Some of these results are doubtful; see the notes after them.", "values": {"host_band_gap_eV": 2.29, "stable_charges": [3, 1], "further_charges_may_be_stable": true, "transition_levels": [{"charges": "+3/+1", "above_valence_band_eV": 0.74, "below_conduction_band_eV": 1.56}], "formation_energy_with_fermi_level_at_valence_band_top_eV": {"+3": 0.66, "+2": 1.53, "+1": 2.14}, "formation_energy_with_fermi_level_in_mid_gap_eV": 3.29, "growth_for_these_energies": {"favours_the_defect": "most", "chemical_potentials_from_elements_at_0_K_eV": {"Ga": 0.0}, "in_equilibrium_with": ["elemental Ga"]}, "opposite_growth": {"chemical_potentials_from_elements_at_0_K_eV": {"Ga": -1.05}, "in_equilibrium_with": ["elemental P", "solid AlP from the Materials Project"], "adds_to_formation_energy_eV": 1.05}}, "structure": {"cell": {"a": 5.46}, "sites": [["Ga", "3c", 0, 0.5, 0.5], ["Al", "1a", 0, 0, 0], ["P", "4e", 0.25, 0.25, 0.25]], "relaxed_in": "r²SCAN", "starting_structure": "an ordered model of a disordered alloy, made by putting other elements into a structure from the Materials Project or the Crystallography Open Database and relaxing it with the learned potential PET-OMat"}, "ground_state": {"method": "r²SCAN", "program": "our DFT code", "energy_above_hull_meV_per_atom": 3, "magnetic_order": "none"}, "notes_on_the_results": {"notes": ["Charges from +3 to +1 were calculated, in a supercell of 48 atoms whose images lie 9.5 Å apart. There, at one mean-value k-point, away from Γ, VASP relaxed 19 defect structures with PBEsol, and then, with r²SCAN, the best at each charge that the defect held. A relaxation stops, often at its first step in the second functional, once it is predicted to gain under 4 meV more in the first or 8 meV in the second, and that gain is counted. One that runs out of steps may have up to 50 meV left. The size correction (after Kumagai and Oba) uses a static permittivity of 10.9.", "Aligned by the mean electrostatic potential, HSE06's valence-band top lies 0.27 eV below r²SCAN's, and its conduction-band bottom 0.13 eV above r²SCAN's, whose gap is 1.89 eV with the supercell's settings. Unless it is said below, a deep level stays put while those edges move, so its depth changes by that edge's shift.", "With r²SCAN, VASP also relaxed the states that are stable or nearly so in a larger supercell, of 96 atoms whose images lie 13.4 Å apart, and corrected them likewise. That changed their energies by −0.08 eV at +3, −0.01 eV at +2 and −0.06 eV at +1. The results include those changes, while the structures, the relaxation that follows a capture and any other state's energy are the first cell's. Counting from the valence-band top, the first cell alone gave (+3/+1) at 0.73 eV; (+1/0) shallow, about 0.039 eV from the conduction-band bottom by a hydrogen-like model. Not all of that is settled.", "The level (+3/+1) takes more than one electron at once (negative U), and there the charge +2 lies 0.13 eV higher.", "At a charge of +3, it has 4 P at 2.31 to 2.45 Å, and one Al atom has moved 2.7 Å away from it. At a charge of +1, it has 1 Al at 2.56 Å, 3 Ga at 2.57 Å and 6 P at 2.68 to 2.84 Å.", "These energies put the crystal 3 meV per atom above its competing phases of other formulas, which is within the functional's error, so it is taken as level with them, which narrows the chemical potentials' range or fixes them.", "At a charge of +3 the defect can capture an electron from the conduction-band bottom, which frees 1.42 eV. Its luminescence isn't settled, since the defect has no clear centre, which the size correction needs for a change of charge with the atoms held, so these numbers are only for information. The atoms then move, and give 0.14 eV to phonons, so the emission peaks at 1.29 eV. Of that relaxation, 0.10 eV is the correction for the cell's size, mostly for the ions' polarisation beyond it. The motion and its forces are only those within the cell. They relax too little within the cell for the phonons' energy to be told from noise, but by a classical estimate the band is 0.20 eV wide at half its height at 300 K. As it came, that energy is 39 meV, for a Huang–Rhys factor of 3.5, which is only for information. The two states' parabolas cross 3.1 eV up, which is the classical barrier to capture without light. Any error in HSE06's gap passes into these energies. This capture is at the level (+3/+2), 0.87 eV above the valence-band top and 1.42 eV below the conduction-band bottom. That isn't among the levels above, since the state at a charge of +2 misses being stable by 0.13 eV where it comes nearest. In that state, with one unpaired electron, it has 4 P at 2.33 to 2.46 Å, and one Al atom has moved 2.7 Å away from it. With so little relaxation the barrier can't be told from noise either. In our tests in GaN, this method's emission peaks were 0.15 to 0.9 eV too low.", "No run was made at a negative charge, since the search stops where PBEsol shows no level of the defect's own for more electrons, so such a state isn't ruled out. At charges of +3 and +1, five of the structures began with this Ga exchanged with a nearby Al. Low-lying results were relaxed at neighbouring charges too. The promising ones were relaxed with r²SCAN too, and were to count only where they lay over 0.05 eV below the best other structure. In VASP's runs with r²SCAN, in the first supercell, those led to a lower structure than the rest of the search did, by 0.58 eV at +3 and 0.05 eV at +2. At +3 and +2 this Ga has taken the place of one Al, and lies 0.15 Å from that site. So the defect is there really Ga on Al's site, with an interstitial Al 2.87 Å away. At +3 that Al has 4 P at 2.36 Å and 4 Ga at 2.87 Å. No barrier between the forms was calculated, so a higher one may persist, with other levels. Not every stable charge has that form, and a level between two forms holds only in equilibrium, since the atoms have to change places. At +2 a structure with this Ga on Al's site and one with it as an ordinary interstitial are about equally low, so which of them the defect takes is uncertain. The distortions that might trap a carrier at +3 were sought only on the Ga and the atoms nearest it, which needn't include the displaced Al. Once this Ga has the site of one Al, and that atom lies about 4.2 Å away or more, the two are taken as separate defects, and aren't counted here. Those may together cost less.", "Where this defect's charge is +3 or +2, an atom has left its site, or a carrier lies some way off, so the defect has no clear centre. The size correction's point charge is then put at whichever of several places, among the defect's parts, makes the correction largest. One point charge describes so extended a defect only roughly, so those energies and their levels are less sure.", "No charge more negative than +1 was calculated. The defect may rearrange again to take more carriers, so which of those are stable isn't known.", "These numbers aren't settled, and are only for information. With the Fermi level at the valence-band top, the formation energy came out at 4.39 eV at a charge of 0. Counted from the valence-band top, the runs put the level (+1/0) at 2.25 eV.", "The size correction reaches 1.9 eV in the first supercell, so the energy at a charge of +3 is less sure. Each charge's spin was chosen in PBEsol, at a k-point that splits degenerate levels, so a higher one may be the true one. Only its likeliest places were calculated, so a lower one may have been missed. Only the nearest neighbours are listed, so longer bonds may be left out."]}, "run_times": {"this_property": ["Our DFT code, r²SCAN single point (8 atoms, 54 k-points): 4 s on 4 vCPUs (AMD EPYC).", "Our DFT code, HSE06 single point with band energies (8 atoms, 54 k-points, bands at 2 k-points): 17 s on 16 vCPUs (AMD EPYC).", "Our DFT code, r²SCAN single point with band energies (8 atoms, 108 k-points, bands at 4 k-points): 5 s on 4 vCPUs (AMD EPYC).", "Our DFT code, r²SCAN DFPT Γ-point phonons, permittivity and Born charges with their ground state (8 atoms, 5×5×5 k-mesh, 5×5×5 k-mesh for the density and further k-points of its own for the field's response): 19 s on 16 vCPUs (AMD EPYC).", "pydefect, finite-size charge corrections, 29 runs: 1 to 5 s each on 4 vCPUs, summing to 80 s.", "Its runs, timed or not, include those on the perfect crystal, and any on an element, but not those behind its hull of competing phases."]}}